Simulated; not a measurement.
{"material": "amorphous SiO₂/largely crystalline HfO₂ with an oxide layer of 75% Ba and 25% Sr", "family": "dipole layers between amorphous silica and largely crystalline hafnia", "design": {"dopant": "Sr", "codopant": "Ba", "share": 75}, "added_cations_1e14_per_cm2": {"Ba": 5.44, "Sr": 1.81}, "method": "Learned potentials made this structure. NEP89 quenched the two films, and PET-MAD relaxed them, and then, with every mass set to 25 u, melted the middle of the stack at 5000 K, held it at 3200 K for 4.5 ps, cooled it to 1400 K in 9 ps and then to 100 K, and relaxed it. r²SCAN at 500 eV (PAW, Γ point, dipole correction) then relaxed it for up to 12 steps, towards 0.12 eV/Å. Atoms tagged 0 stayed where the potentials put them, and those tagged 2 moved as one body. The undoped stacks' and crystalline oxides' values were calculated beforehand in the DFT code, with the same PAW files. A threshold shift is the vacuum step of a blank, which is the same stack with a layer of HfO₂, less this stack's.", "check_against_measurements": "This method missed its check: for six elements, differences between mean shifts were 0.32 V off, where 0.25 was allowed and predicting no change gives 0.44. That supports a large change's direction, and not its size. The other quantities are unchecked. No measured shift was compared for Ba. Measured with Sr alone, in other stacks: the most negative of five caps of unknown dose (Kirsch et al., Applied Physics Letters, 2008), whose shifts were 0.25 to 0.6 V in size (Sivasubramani et al., VLSI Symposium 2007).", "limits": "There is no silicon channel, gate metal or fixed charge, and the layer was put at the interface by hand. The potentials have no explicit long-range electrostatics. PET-MAD's energies favour large dipoles more than r²SCAN's do, so it probably exaggerates differences between layers. The slab's free faces can set its gap. The melt's height is fixed by an assumed volume for each oxide, which the added thickness mostly repeats.", "note": "This is one small glass. Its step scatters from glass to glass by 0.6 to 1.2 V, depending on the layer, so only the mean of many is a prediction. A state's shares are as the DFT code divides it among the atoms, and another division would give other shares.", "zero_of_the_shifts": "The blank only adds HfO₂ to HfO₂, which should shift nothing, yet its vacuum step lies 0.26 ± 0.05 V from that of the stack with no layer, for an unknown cause. So the zero of these shifts is unsure by about that much, and those from the blank were mostly more negative than the measured ones.", "threshold_shift_of_all_cells_V": {"mean": -1.369, "standard_error": 0.078, "cells": 128, "mean_from_the_stack_with_no_layer": -1.104}, "r2SCAN": {"vacuum_step_hafnia_less_silica_eV": -0.554, "slab_gap_eV": 3.879, "highest_filled_state_shares": {"Si": 0.01, "O": 0.94, "Hf": 0.01, "Sr": 0.0, "Ba": 0.04}, "lowest_empty_state_shares": {"Si": 0.02, "O": 0.43, "Hf": 0.26, "Sr": 0.01, "Ba": 0.28}, "threshold_shift_V": -1.23, "largest_force_left_eV_per_angstrom": 0.79, "dopants": {"Ba": {"effective_coordination_number": 5.2, "oxygen_bond_angstrom": 2.681, "share_of_its_oxygens_on_Si": 0.72, "share_of_its_oxygens_on_Hf": 0.44}, "Sr": {"effective_coordination_number": 4.26, "oxygen_bond_angstrom": 2.435, "share_of_its_oxygens_on_Si": 1.0, "share_of_its_oxygens_on_Hf": 0.0}}, "Si_O_Si_bridges": 40, "oxygens_on_one_Si": 16, "O_O_bonds": 0}, "structure_from_the_learned_potentials": {"cell_angstrom": [10.5, 10.5, 30.0], "elements": "Si Si Si O O Si O Si O O O O O Si O Si O Si O O O Si O O Si O O O O O Si Si Si O Si Si O Si O O O O Si O Si O O O O O Si Si O O O Si Si O O O Si O O Si O O O O O O O O O O Hf O Hf Hf Hf O O Hf O O O O O O Hf Hf O Hf Hf O O Hf Hf O O Hf Hf Hf O O O Hf O Hf O Hf Hf O O O O O Hf O O Hf O O O O O O O O O O Hf O O O O O Hf O O Hf O O O Hf O O Sr Ba Ba O Sr O Ba Ba Ba O O O Ba O", "tags": "0111111110000101010111011111001000110011111001111100000000010000100101112111222211211221122121221212212121112212111211221111212112112221212222211111111111111111", "positions_angstrom": [[6.223, 4.49, 6.719], [6.102, 4.351, 9.803], [8.462, 2.686, 10.816], [4.495, 3.574, 13.342], [9.62, 4.856, 14.434], [1.549, 5.521, 11.012], [1.065, 4.899, 9.588], [2.45, 10.337, 16.226], [0.586, 5.152, 12.247], [4.187, 0.811, 6.068], [7.568, 8.087, 6.17], [6.368, 3.982, 8.247], [7.666, 4.291, 5.971], [5.885, 6.802, 13.843], [9.73, 7.758, 7.651], [3.412, 0.204, 11.712], [4.166, 2.169, 8.263], [7.794, 1.946, 16.564], [9.373, 4.705, 7.906], [8.22, 3.22, 17.623], [6.901, 9.984, 11.04], [5.875, 9.131, 11.941], [4.89, 8.663, 6.524], [1.146, 6.558, 14.479], [0.635, 5.102, 13.943], [5.526, 5.856, 9.731], [9.554, 8.663, 18.778], [8.697, 2.225, 12.303], [3.679, 10.112, 8.362], [10.27, 10.38, 7.379], [7.403, 0.043, 9.579], [9.988, 9.17, 8.393], [6.169, 7.696, 6.979], [6.127, 0.39, 8.544], [5.114, 7.373, 9.537], [4.466, 4.549, 12.106], [9.416, 6.224, 5.622], [9.2, 7.764, 6.117], [9.853, 3.21, 10.216], [3.071, 5.276, 11.588], [4.514, 7.198, 14.585], [2.712, 9.379, 10.986], [2.203, 8.335, 9.845], [8.571, 9.499, 9.07], [10.389, 3.931, 8.918], [5.138, 8.111, 10.953], [8.008, 1.504, 9.808], [7.466, 3.994, 10.628], [1.533, 7.159, 10.777], [6.346, 2.166, 15.844], [9.216, 4.729, 6.275], [3.746, 9.859, 6.742], [6.428, 7.874, 8.603], [5.076, 3.48, 6.114], [2.205, 9.547, 6.202], [0.645, 10.102, 6.046], [0.906, 2.618, 6.376], [0.977, 9.071, 9.013], [0.717, 1.18, 5.574], [4.981, 3.712, 10.78], [3.995, 2.358, 6.642], [5.842, 6.102, 6.681], [2.51, 2.918, 6.25], [4.596, 0.791, 9.025], [4.313, 0.934, 10.572], [0.59, 2.769, 7.996], [10.373, 3.712, 5.7], [3.517, 7.602, 9.102], [10.183, 8.895, 5.351], [1.528, 3.837, 14.41], [4.66, 10.015, 12.63], [5.527, 5.778, 12.567], [9.638, 4.606, 22.827], [7.771, 0.399, 17.19], [7.712, 4.609, 19.164], [7.03, 6.273, 14.812], [0.889, 0.472, 23.12], [6.138, 8.38, 24.217], [2.634, 3.133, 24.219], [6.138, 9.854, 22.828], [4.298, 0.756, 20.934], [9.61, 1.93, 20.582], [6.138, 1.881, 22.634], [0.888, 0.774, 21.009], [6.141, 8.782, 18.747], [4.386, 1.837, 24.592], [0.888, 1.842, 24.592], [2.542, 0.788, 19.04], [6.065, 2.08, 20.521], [9.638, 3.135, 24.22], [2.639, 9.856, 22.834], [9.556, 7.319, 20.419], [6.135, 3.132, 24.219], [7.979, 3.21, 20.545], [0.888, 7.09, 24.593], [9.641, 8.384, 24.221], [4.337, 10.004, 19.165], [2.638, 1.884, 22.634], [0.932, 6.001, 20.902], [4.388, 0.47, 23.119], [4.386, 5.718, 23.113], [7.827, 10.02, 19.084], [6.141, 7.13, 22.63], [7.879, 8.502, 20.645], [7.884, 1.837, 24.591], [0.847, 9.893, 19.143], [7.832, 5.954, 20.931], [2.587, 2.108, 20.48], [7.889, 7.087, 24.586], [0.887, 5.723, 23.117], [6.172, 7.42, 20.434], [0.884, 4.284, 24.646], [5.929, 3.48, 19.004], [0.565, 3.186, 19.982], [4.442, 8.545, 20.678], [4.386, 4.278, 24.64], [1.122, 4.96, 19.114], [2.628, 8.729, 18.952], [9.644, 1.886, 22.636], [2.639, 8.382, 24.219], [4.333, 3.26, 20.947], [6.111, 5.958, 18.955], [3.905, 10.164, 17.075], [7.858, 0.685, 20.907], [7.886, 4.279, 24.642], [0.804, 8.485, 20.665], [9.64, 9.856, 22.833], [9.502, 5.732, 18.983], [6.019, 0.748, 19.078], [6.137, 4.604, 22.827], [2.654, 7.48, 20.554], [9.714, 0.757, 18.993], [4.389, 7.085, 24.586], [2.637, 7.133, 22.632], [9.648, 7.136, 22.633], [4.434, 6.034, 21.043], [7.887, 5.718, 23.115], [2.232, 1.342, 15.695], [2.635, 4.606, 22.831], [7.888, 0.468, 23.12], [4.39, 9.527, 24.644], [7.886, 9.528, 24.645], [0.89, 9.532, 24.649], [4.415, 4.698, 19.552], [2.788, 3.59, 18.929], [6.497, 8.27, 13.165], [0.399, 1.883, 13.509], [2.718, 7.172, 16.575], [7.386, 3.751, 13.877], [1.132, 9.922, 17.124], [2.644, 7.913, 13.162], [0.948, 5.209, 17.21], [9.34, 6.603, 16.16], [5.866, 9.949, 15.515], [0.387, 2.554, 16.95], [8.974, 1.969, 15.43], [2.866, 6.111, 19.039], [2.324, 0.978, 12.495], [3.813, 3.233, 15.607], [2.591, 9.281, 15.03]]}, "structure_after_r2SCAN": {"cell_angstrom": [10.5, 10.5, 30.0], "elements": "Si Si Si O O Si O Si O O O O O Si O Si O Si O O O Si O O Si O O O O O Si Si Si O Si Si O Si O O O O Si O Si O O O O O Si Si O O O Si Si O O O Si O O Si O O O O O O O O O O Hf O Hf Hf Hf O O Hf O O O O O O Hf Hf O Hf Hf O O Hf Hf O O Hf Hf Hf O O O Hf O Hf O Hf Hf O O O O O Hf O O Hf O O O O O O O O O O Hf O O O O O Hf O O Hf O O O Hf O O Sr Ba Ba O Sr O Ba Ba Ba O O O Ba O", "tags": "0111111110000101010111011111001000110011111001111100000000010000100101112111222211211221122121221212212121112212111211221111212112112221212222211111111111111111", "positions_angstrom": [[6.223, 4.49, 6.719], [6.066, 4.37, 9.799], [8.42, 2.714, 10.817], [4.16, 3.594, 13.268], [9.149, 5.277, 14.111], [1.412, 5.556, 10.938], [1.035, 4.93, 9.502], [1.066, 9.998, 16.106], [0.397, 5.319, 12.145], [4.187, 0.811, 6.068], [7.568, 8.087, 6.17], [6.368, 3.982, 8.247], [7.666, 4.291, 5.971], [5.519, 6.88, 13.806], [9.73, 7.758, 7.651], [3.45, 0.137, 11.76], [4.166, 2.169, 8.263], [6.526, 1.862, 16.607], [9.373, 4.705, 7.906], [6.918, 3.034, 17.746], [6.974, 9.97, 11.064], [5.924, 9.107, 11.951], [4.89, 8.663, 6.524], [1.332, 5.802, 14.593], [0.181, 4.897, 13.785], [5.491, 5.871, 9.726], [8.113, 8.498, 18.677], [8.544, 2.211, 12.304], [3.679, 10.112, 8.362], [10.27, 10.38, 7.379], [7.412, 0.051, 9.587], [9.988, 9.17, 8.393], [6.169, 7.696, 6.979], [6.127, 0.39, 8.544], [5.106, 7.391, 9.53], [4.282, 4.557, 12.035], [9.416, 6.224, 5.622], [9.2, 7.764, 6.117], [9.835, 3.23, 10.23], [2.908, 5.218, 11.446], [4.152, 7.553, 14.332], [2.667, 9.356, 11.044], [2.201, 8.346, 9.848], [8.571, 9.499, 9.07], [10.389, 3.931, 8.918], [5.154, 8.185, 10.9], [8.014, 1.518, 9.785], [7.431, 4.02, 10.614], [1.443, 7.189, 10.718], [5.128, 2.154, 15.844], [9.216, 4.729, 6.275], [3.746, 9.859, 6.742], [6.428, 7.874, 8.603], [5.076, 3.48, 6.114], [2.205, 9.547, 6.202], [0.645, 10.102, 6.046], [0.906, 2.618, 6.376], [0.977, 9.071, 9.013], [0.717, 1.18, 5.574], [4.944, 3.718, 10.768], [3.995, 2.358, 6.642], [5.842, 6.102, 6.681], [2.51, 2.918, 6.25], [4.596, 0.791, 9.025], [4.226, 0.925, 10.563], [0.59, 2.769, 7.996], [10.373, 3.712, 5.7], [3.503, 7.613, 9.107], [10.183, 8.895, 5.351], [0.531, 3.332, 14.025], [4.759, 10.054, 12.611], [5.231, 5.83, 12.54], [8.133, 4.445, 22.732], [6.407, 0.27, 17.13], [6.251, 4.47, 19.098], [6.404, 6.206, 14.919], [-0.616, 0.31, 23.025], [4.633, 8.218, 24.122], [1.129, 2.972, 24.124], [4.633, 9.692, 22.733], [2.818, 0.575, 20.847], [8.116, 1.794, 20.474], [4.633, 1.72, 22.539], [-0.578, 0.594, 20.896], [4.653, 8.596, 18.662], [2.881, 1.675, 24.497], [-0.617, 1.68, 24.497], [1.119, 0.614, 18.917], [4.598, 1.905, 20.425], [8.133, 2.974, 24.124], [1.134, 9.695, 22.738], [8.086, 7.155, 20.332], [4.63, 2.971, 24.124], [6.492, 3.066, 20.503], [-0.617, 6.928, 24.498], [8.136, 8.223, 24.126], [2.867, 9.813, 19.096], [1.133, 1.722, 22.539], [-0.545, 5.841, 20.812], [2.883, 0.308, 23.024], [2.881, 5.557, 23.018], [6.366, 9.851, 19.007], [4.636, 6.969, 22.535], [6.4, 8.335, 20.534], [6.379, 1.676, 24.495], [-0.629, 9.722, 19.069], [6.319, 5.796, 20.827], [1.117, 1.918, 20.388], [6.384, 6.925, 24.491], [-0.618, 5.562, 23.021], [4.68, 7.247, 20.335], [-0.621, 4.122, 24.551], [4.477, 3.321, 18.938], [-0.901, 3.016, 19.909], [2.945, 8.372, 20.581], [2.882, 4.116, 24.545], [-0.368, 4.774, 19.0], [1.126, 8.535, 18.863], [8.139, 1.724, 22.541], [1.134, 8.221, 24.124], [2.859, 3.071, 20.877], [4.576, 5.801, 18.838], [2.484, 9.689, 16.937], [6.358, 0.524, 20.798], [6.381, 4.118, 24.547], [-0.687, 8.329, 20.597], [8.135, 9.695, 22.737], [8.063, 5.598, 18.921], [4.527, 0.574, 18.958], [4.632, 4.442, 22.732], [1.144, 7.288, 20.466], [8.25, 0.572, 18.931], [2.884, 6.923, 24.491], [1.132, 6.972, 22.537], [8.144, 6.974, 22.538], [2.932, 5.863, 20.953], [6.382, 5.557, 23.02], [1.155, 0.98, 15.487], [1.13, 4.444, 22.736], [6.383, 0.307, 23.024], [2.885, 9.365, 24.549], [6.382, 9.367, 24.55], [-0.615, 9.37, 24.554], [2.926, 4.494, 19.493], [1.313, 3.394, 18.87], [6.45, 8.171, 13.155], [0.125, 1.224, 13.23], [2.203, 6.995, 16.685], [6.989, 3.729, 13.868], [-0.291, 9.86, 17.01], [2.019, 7.672, 13.198], [-0.485, 4.901, 17.099], [8.633, 6.775, 16.076], [4.595, 10.112, 15.398], [-0.692, 2.216, 16.852], [7.746, 1.921, 15.534], [1.385, 5.924, 18.941], [2.444, 0.829, 12.73], [2.792, 3.105, 15.207], [1.001, 8.871, 14.933]]}, "run_times": ["melt and quench of 2 cells with the learned potential PET-MAD, 64 runs (160 atoms): 3,698 to 8,943 s each on 4 vCPUs (AMD EPYC, Intel Xeon).", "r²SCAN relaxation, 128 runs (160 atoms): 133 to 767 s each on 16 vCPUs (AMD EPYC, Intel Xeon).", "HSE06 single point, 4 runs (160 atoms): 456 to 1,087 s each on 16 vCPUs (AMD EPYC, Intel Xeon)."]}